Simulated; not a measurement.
{"formula": "LaCuOS", "space_group": "P4/nmm", "property": "point defect", "of": {"defect": "O on S's site"}, "method": {"name": "r²SCAN supercell at one k-point, searched from several starting structures in PBEsol, corrected for its size, and set against HSE06's band edges", "program": "VASP 6.6.1, with our DFT code for the band edges and the permittivity, and pydefect 0.10.1 for the correction"}, "notes": ["Charges from +2 to −2 were calculated, in a supercell of 64 atoms whose images lie 11.3 Å apart. There, at one mean-value k-point, away from Γ, VASP relaxed 18 defect structures with PBEsol, and then, with r²SCAN, the best at each charge that the defect held. A relaxation stops, often at its first step in the second functional, once it is predicted to gain under 4 meV more in the first or 8 meV in the second, and that gain is counted. One that runs out of steps may have up to 50 meV left. The size correction (after Kumagai and Oba) uses a static permittivity of 17 to 23 by axis.", "An electron that might trap itself beside it wasn't sought. Only the nearest neighbours are listed, so longer bonds may be left out. HSE06 often makes so wide a gap too narrow, by a few tenths of an eV or, in the widest, by over 2 eV, so levels may lie further from one edge or both than is given, and one just inside the true gap may be missed. The edges' error also passes into the formation energies of charged states, and of those with a shallow or localised carrier.", "The remaining notes are on the crystal's structure and ground state.", "r²SCAN puts Cu's and Ag's filled d levels too high, so such a compound's gap is typically 0.6 to 1.1 eV too narrow, and can close."], "caution": "Some of these results are doubtful; see the notes after them.", "structure": {"origin_choice": 2, "cell": {"a": 3.98, "c": 8.536}, "sites": [["La", "2c", 0.25, 0.25, 0.3515], ["Cu", "2a", 0.75, 0.25, 0], ["O", "2b", 0.75, 0.25, 0.5], ["S", "2c", 0.25, 0.25, 0.8419]], "relaxed_in": "r²SCAN", "starting_structure": "a measured one from the Crystallography Open Database"}, "values": {"host_band_gap_eV": 2.89, "stable_charges": [0, -2], "transition_levels": [{"charges": "0/-2", "above_valence_band_eV": 1.84, "below_conduction_band_eV": 1.05}], "formation_energy_with_fermi_level_at_valence_band_top_eV": {"0": 1.69, "-1": 3.65, "-2": 5.38}, "formation_energy_with_fermi_level_in_mid_gap_eV": 1.69, "growth_for_these_energies": {"favours_the_defect": "most", "chemical_potentials_from_elements_at_0_K_eV": {"O": -2.33, "S": -0.84}, "in_equilibrium_with": ["elemental Cu", "solid La₂O₂S from the Materials Project", "solid La₂O₂(SO₄) from the Materials Project"]}, "opposite_growth": {"chemical_potentials_from_elements_at_0_K_eV": {"O": -2.61, "S": -0.37}, "in_equilibrium_with": ["solid LaCuS₂ from our own calculations"], "adds_to_formation_energy_eV": 0.75}, "capture_of_a_carrier": {"charge_before": -2, "captures": "hole", "zero_phonon_line_eV": 1.73, "relaxation_energy_eV": 0.54, "mean_phonon_energy_meV": 33, "huang_rhys_factor": 16.5, "classical_barrier_to_nonradiative_capture_eV": 0.65, "emission_peak_if_radiative_eV": 1.18, "emission_width_at_300_K_eV": 0.42}}, "ground_state": {"method": "r²SCAN", "program": "our DFT code", "energy_above_hull_meV_per_atom": 0, "magnetic_order": "none"}, "notes_on_the_results": {"notes": ["Aligned by the mean electrostatic potential, HSE06's valence-band top lies 0.67 eV below r²SCAN's, and its conduction-band bottom 0.27 eV above r²SCAN's, whose gap is 1.96 eV with the supercell's settings. Unless it is said below, a deep level stays put while those edges move, so its depth changes by that edge's shift.", "The level (0/−2) takes more than one electron at once (negative U), and there the charge −1 lies 0.12 eV higher.", "At a charge of 0, it has 2 Cu at 1.89 to 1.94 Å and 3 La at 2.44 to 3.29 Å, where S had 4 Cu at 2.40 Å and 4 La at 3.26 Å (of which 1 La is now 3.85 Å away and 2 Cu are now 3.32 to 3.42 Å away), and lies 0.7 Å off the site, and one Cu atom has moved 0.7 Å towards the defect's site. At a charge of −2, it has 1 Cu at 1.91 Å and 2 La at 2.25 Å, where S had 4 Cu at 2.40 Å and 4 La at 3.26 Å (of which 2 La are now 3.82 Å away and 3 Cu are now 3.32 to 3.47 Å away), and lies 1.3 Å off the site, and one Cu atom has moved 1.3 Å towards the defect's site.", "At a charge of −2 the defect can capture a hole from the valence-band top, which frees 1.73 eV. The atoms then move, by 3.3 amu^½ Å in mass-weighted distance, and give 0.54 eV to phonons, so the emission peaks at 1.18 eV. Of that relaxation, 0.19 eV is the correction for the cell's size, mostly for the ions' polarisation beyond it. The motion and its forces are only those within the cell. By the forces that set off that motion, the phonons' mean energy is 33 meV, and so the Huang–Rhys factor is 16. That makes the band 0.31 eV wide at half its height in the cold, and 0.42 eV at 300 K. The two states' parabolas cross 0.65 eV up, which is the classical barrier to capture without light. Any error in HSE06's gap passes into these energies. This capture is at the level (−1/−2), 1.73 eV above the valence-band top and 1.16 eV below the conduction-band bottom. That isn't among the levels above, since the state at a charge of −1 misses being stable by 0.12 eV where it comes nearest. In that state, with one unpaired electron and 43% of the atoms' spin on one Cu and one O, it has 1 Cu at 1.89 Å and 2 La at 2.37 Å, where S had 4 Cu at 2.40 Å and 4 La at 3.26 Å (of which 2 La are now 3.56 Å away and 3 Cu are now 3.21 to 3.29 Å away), and lies 1.1 Å off the site, and one Cu atom has moved 1.1 Å towards the defect's site. Stiff modes rule the phonons' mean energy, so the Huang–Rhys factor is a lower bound. In our tests in GaN, this method's emission peaks were 0.15 to 0.9 eV too low.", "Much of the conduction-band bottom lies on La, whose 4f levels r²SCAN misplaces, so the defect's levels are less sure than usual.", "With the Fermi level at the valence-band top, the formation energy is 4.48 eV at a charge of +2. By these runs that charge is never stable, and in a larger cell the defect may not keep it.", "O₂ is taken as no richer than at 1000 K and 1 bar, and all else is at 0 K. With the Fermi level less than 0.20 eV below the conduction-band bottom its energy is below zero, so it would form until it had pushed the Fermi level back."], "on_the_method": {"known_error": "This sort of defect wasn't checked systematically, but donors' levels deeper than 0.1 eV were 0.4 eV from measured ones on average, and anion vacancies' 0.6 eV; formation energies were 0.5 eV off for Schottky and Frenkel pairs, nearly all in halides, and a like calculation of neutral oxygen vacancies was 0.8 eV off."}}, "run_times": {"this_property": ["Our DFT code, r²SCAN single point (8 atoms, 64 k-points): 6 s on 4 vCPUs (AMD EPYC).", "Our DFT code, HSE06 single point (8 atoms, 64 k-points): 16 s on 16 vCPUs (AMD EPYC).", "Our DFT code, r²SCAN single point with band energies (8 atoms, 128 k-points, bands at 4 k-points): 6 s on 4 vCPUs (AMD EPYC).", "Our DFT code, r²SCAN DFPT Γ-point phonons, permittivity and Born charges with their ground state (8 atoms, 100 k-points, further k-points of its own for the field's response): 33 s on 16 vCPUs (AMD EPYC).", "pydefect, finite-size charge corrections, 20 runs: 2 to 4 s each on 4 vCPUs (AMD EPYC), summing to 61 s.", "Its runs, timed or not, include those on the perfect crystal, and any on an element, but not those behind its hull of competing phases."]}}